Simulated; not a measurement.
{"formula": "Ni2NbSn", "space_group": "Fm-3m", "property": "the elastic constants, and the bulk, shear and Young's moduli, in a hybrid", "method": {"name": "small strains in a hybrid, starting from the crystal as relaxed in r²SCANh", "program": "dft", "run_in": "r²SCANh", "as_run": ["The DFT code strained the relaxed crystal in r²SCANh. Its stresses are corrected for a coarse k-mesh by runs of r²SCAN. r²SCAN has next to no gap there, so that correction is rough. With unscreened exchange a metal's shear constants may be further off."], "in_general": "The crystal is strained slightly along each independent direction, in the hybrid that relaxed it and its own magnetic order. Each cell's atoms are relaxed on a coarse k-mesh, and r²SCAN's change of stress on a fine one corrects for that, except in a magnetic or correlated insulator, or where a strain nearly closes r²SCAN's gap. The moduli are Hill's means at 0 K. The DFT code relaxes the crystal and each strained cell's atoms, and gives the stresses. Our own scripts combine them and fit the constants.", "caveats": ["Those differ slightly, which adds to the error of any difference between the runs, and can by itself fail a check."]}, "caution": "Some of these results are doubtful; see the notes after them.", "values": {"bulk_modulus_in_GPa": 196, "shear_modulus_in_GPa": 56, "Young's_modulus_in_GPa": 153}, "structure": {"cell": {"a": 6.13}, "sites": [["Ni", "8c", 0.25, 0.25, 0.25], ["Nb", "4a", 0, 0, 0], ["Sn", "4b", 0.5, 0.5, 0.5]], "relaxed_in": "r²SCANh", "starting_structure": "a measured one from the Crystallography Open Database"}, "notes_on_the_results": {"notes": ["The DFT code strained the relaxed crystal in r²SCANh. Its stresses are corrected for a coarse k-mesh by runs of r²SCAN. r²SCAN has next to no gap there, so that correction is rough. With unscreened exchange a metal's shear constants may be further off.", "Elastic constants in GPa (atoms relaxed under strains of about 2%): C₁₁ = 231, C₁₂ = 178, C₄₄ = 92.3.", "A polycrystal, by Hill's mean: bulk modulus 196 GPa, shear modulus 56.0 GPa, Young's modulus 153 GPa, Poisson's ratio 0.37. The crystal is so anisotropic that the mean is only a rough guide, since Reuss's and Voigt's bounds put the shear modulus between 46.1 and 65.9 GPa.", "With 512 k-points on the coarse mesh in place of 343, the bulk and shear moduli are 196 and 57.7 GPa, and single strains' stiffnesses move by up to 9%.", "Held at the hybrid's lattice and not its own, and with its atoms relaxed, r²SCAN gives a bulk modulus of 198 GPa and a shear modulus of 48.6 GPa."], "on_the_method": {"caveats": ["With 512 k-points on the coarse mesh in place of 343, the bulk and shear moduli are 196 and 57.7 GPa, and single strains' stiffnesses move by up to 9%."]}}, "run_times": {"this_calculation": ["r²SCAN relaxation in a fixed cell for the elastic constants (4 atoms, 17×17×17 k-mesh, 1 step): 14 s on 4 vCPUs (Intel Xeon).", "r²SCAN relaxation in a fixed cell for the elastic constants, 2 runs (4 atoms, 17×17×17 k-mesh): 15 s (1 step) and 20 s (3 steps) on 16 vCPUs (AMD EPYC).", "r²SCANh relaxation in a fixed cell for the elastic constants, 2 runs (4 atoms, 7×7×7 k-mesh): 61 s (1 step) and 2.0 min (3 steps) on 16 vCPUs.", "r²SCAN single point for the elastic constants, 4 runs (4 atoms): from 6 s (7×7×7 k-mesh) to 7 s (8×8×8 k-mesh) on 4 vCPUs (Intel Xeon), summing to 26 s.", "r²SCAN single point for the elastic constants, 2 runs (4 atoms, 17×17×17 k-mesh): 48 s each on 4 vCPUs (Intel Xeon).", "r²SCANh single point for the elastic constants, 2 runs (4 atoms, 8×8×8 k-mesh): 29 to 45 s each on 16 vCPUs.", "Together these used 87 vCPU-minutes."]}}